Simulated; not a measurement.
{"formula": "FrLiMoO4", "space_group": "F-43m", "property": "relaxed structure and formation energy", "method": {"name": "r²SCAN+U (U = 2.7 eV on Mo)", "program": "dft", "known_error": "On oxides and halides with a U in our tests, it missed measured formation enthalpies by 0.03 eV per atom and volumes by 1% on average."}, "notes": ["A learned potential took the relaxation's first steps, and DFT finished it. No distortion of lower symmetry was looked for, except any that an order of spins or orbitals brings, so the crystal may be unstable against one.", "The values with spin–orbit coupling rest on a further run, with no atom moved. All the others leave it out.", "The hull is built from a list of measured and predicted phases of these elements, in the same method. Most of those were relaxed by a learned potential and then loosely by DFT, which in a few left the potential's cell as it was.", "The energies of the metals with a U, and of O₂, F₂ and Cl₂, each have a shift that is fitted to measured formation enthalpies.", "The formation energy is relative to bcc Fr (a calculated form, as the solid has never been made), bcc Li, Mo's fitted energy and O₂'s fitted energy.", "Our list of phases has no other structure of this formula, so none was compared.", "Nearly all the compounds of Fr from which the hull is built are copies of like elements' compounds, so a missing competing phase is likelier than usual.", "Francium has no stable isotope, so this crystal is radioactive.", "In our tests on oxides, the gap in r²SCAN with a U missed measured ones by 0.5 eV on average, and was about as often too wide as too narrow."], "structure": {"cell": {"a": 8.448}, "sites": [["Fr", "4a", 0, 0, 0], ["Li", "4c", 0.25, 0.25, 0.25], ["Mo", "4b", 0.5, 0.5, 0.5], ["O", "16e", 0.3794, 0.3794, 0.3794]], "relaxed_in": "r²SCAN+U (U = 2.7 eV on Mo)", "before_relaxation": {"source": "a guess, made by putting other elements into another crystal's structure, with its cell estimated from like compounds, by learned potentials and a fit to DFT's volumes", "space_group": "F-43m", "cell": {"a": 8.488}, "sites": [["Fr", "4a", 0, 0, 0], ["Li", "4c", 0.25, 0.25, 0.25], ["Mo", "4b", 0.5, 0.5, 0.5], ["O", "16e", 0.3787, 0.3787, 0.3787]]}}, "values": {"formation_energy_eV_per_atom": -2.226, "energy_above_hull_meV_per_atom": 0, "band_gap_eV": 4.91, "gap_is_direct": false, "least_direct_gap_eV": 5.01, "density_g_per_cm3": 4.3, "volume_Å3_per_atom": 21.53, "magnetic_order": "none", "formation_energy_with_spin_orbit_eV_per_atom": -2.225, "band_gap_with_spin_orbit_eV": 4.91, "least_direct_gap_with_spin_orbit_eV": 5.01, "dimensions_of_bonding": 3, "is_polar": false, "nearest_neighbours_Å": {"Mo–O": 1.76, "Li–O": 1.89, "Fr–O": 3.51}, "neighbours": {"Fr": "12 O at 3.51 Å", "Li": "4 O at 1.89 Å [LiO₄ tetrahedron]", "Mo": "4 O at 1.76 Å [MoO₄ tetrahedron]", "O": "1 Mo at 1.76 Å, 1 Li at 1.89 Å and 3 Fr at 3.51 Å"}, "shortest_distances_of_other_pairs_Å": {"Fr–Li": 3.66, "Li–Mo": 3.66}, "lowest_mixture_of_other_formulas": [{"formula": "Fr2MoO4", "space_group": "Pnma", "share_of_atoms": 0.5, "formation_energy_eV_per_atom": -2.159, "structure_is_by_analogy": true}, {"formula": "Li2MoO4", "space_group": "R-3", "share_of_atoms": 0.5, "formation_energy_eV_per_atom": -2.242, "structure_is_from": "the Materials Project"}], "energy_above_that_mixture_meV_per_atom": -26}, "notes_on_the_results": {"notes": ["Through its 4 O, Li shares corners with 4 Mo. Through its 4 O, Mo shares corners with 4 Li. That count leaves out Fr.", "The relaxed crystal is itself among the listed phases, one built by analogy with a form of CsLiMoO₄.", "No moments survive from a start with parallel spins.", "Occupations of the d shells' natural orbitals, out of 1 for each spin, with U = 2.7 eV on Mo: Mo, 0.41 × 2, 0.40 × 3 in both spins.", "The band gap is indirect, from L to X. The least direct gap lies at Γ."]}, "run_times": {"relaxation_and_ground_state": ["The learned potential PET-MAD, first guess at the structure, which DFT may not use (7 atoms): 10 s on 4 vCPUs (AMD EPYC).", "r²SCAN+U single point, 3 runs (7 atoms): from 8 s (4×4×4 k-mesh, spin-polarised) to 21 s (7×7×7 k-mesh) on 4 vCPUs, summing to 38 s.", "r²SCAN+U relaxation (7 atoms, 4×4×4 k-mesh, 4 steps): 20 s on 4 vCPUs (Intel Xeon).", "r²SCAN+U single point with band energies, 3 runs (7 atoms, 7×7×7 k-mesh): from 10 s (bands at 6 k-points) to 27 s (bands at 34 k-points) on 4 vCPUs (Intel Xeon), summing to 57 s.", "r²SCAN+U+SOC single point with band energies (7 atoms, 4×4×4 k-mesh, bands at 8 k-points): 42 s on 4 vCPUs (Intel Xeon).", "Together these used 11 vCPU-minutes."]}}